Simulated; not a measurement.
{"formula": "Gd2Ge2O7", "space_group": "C2/m", "property": "Bader charges", "method": {"name": "r²SCAN, with Bader's analysis of the density", "program": "our DFT code", "known_error": "In our tests on over 100 crystals, our DFT code's and VASP's mean charges of an element differed by 0.01 e in the median, and by about 0.3 e at most, in perchlorates, where our DFT code's match a calculation with all the electrons."}, "notes": ["A Bader charge is not an oxidation state: in a salt it's usually smaller, and in an alloy it also counts how the atoms share the space.", "Our own script averages the atoms' charges, and gives any maximum of the density on a bond between two like atoms of a non-metal or metalloid to those atoms.", "The remaining notes are on the crystal's structure and ground state.", "The gap in r²SCAN is typically 20 to 30% too narrow, by our tests.", "r²SCAN can choose the wrong magnetic order, or give one to a crystal that really has none."], "caution": "The crystal's structure or ground state is in some doubt; see the notes after the results.", "structure": {"cell": {"a": 7.114, "b": 9.245, "c": 4.968, "beta": 101.85}, "sites": [["Gd", "4g", 0, 0.3043, 0], ["Ge", "4i", 0.2268, 0, 0.4124], ["O", "2c", 0, 0, 0.5], ["O", "4i", 0.3937, 0, 0.7232], ["O", "8j", 0.2405, 0.1559, 0.2171]], "relaxed_in": "r²SCAN", "starting_structure": "a calculated one from the Alexandria database"}, "values": {"mean_charges_e": {"Gd": 2.23, "Ge": 2.51, "O": -1.36}, "mean_basin_volumes_Å3": {"Gd": 15.5, "Ge": 7.6, "O": 16.2}}, "ground_state": {"method": "r²SCAN", "program": "our DFT code", "energy_above_hull_meV_per_atom": 18, "magnetic_order": "antiferromagnetic"}, "notes_on_the_results": {"notes": ["The remaining notes are on the crystal's structure and ground state.", "The crystal lies 18 meV per atom above another structure of this formula, one from OQMD in space group P4_12_12.", "Another structure of this formula, a measured one (COD 1528084) in space group P1, lies 11 meV per atom below the crystal."]}, "run_times": {"this_property": ["Our DFT code, r²SCAN single point with Bader charges (11 atoms, 256 k-points, spin-polarised): 36 s on 16 vCPUs (AMD EPYC)."]}}